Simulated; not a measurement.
{"material": "amorphous W₇₈Mo₁₆La₆", "family": "amorphous metals", "design": {"base": "W", "second": "La", "second_percent": 6, "third": "Mo", "third_percent": 16, "fourth": null, "fourth_percent": 0}, "nominal_atomic_percent": {"La": 6.0, "Mo": 16.0, "W": 78.0}, "method": "One cell of this glass, which learned potentials quenched from the melt and DFT then relaxed. One cell's values scatter about the glass's. So fast a quench leaves more disorder than a real glass has, and the composition may really crystallise or unmix. VASP then calculated the cells in r²SCAN at one k-point, without spin. A cell counts as relaxed if no force is over 0.15 eV/Å. For the moduli, our DFT code relaxed the atoms of this cell further, to a tolerance of 0.01 eV/Å, in r²SCAN at one k-point, at VASP's volume and with spin treated as in VASP. No atom moved by more than 0.02 Å. Our DFT code then relaxed the atoms again under each of six strains, at ±1%. A cell gives no moduli if an atom then moves by over 0.15 Å. One k-point is coarse for a metal, so a finer mesh could move the moduli either way. The moduli are Voigt's averages, an upper bound. Neighbours are counted within the mean of their solid-angle shells, and their means are over the atoms. The mean bond length averages each kind of bond's median. The formation energy is from the elements' crystals and molecules, whose runs had their own cutoff and k-meshes, with no correction.", "check_against_measurements": {"summary": "Against measurements on amorphous metals, this method's mean error, and its root-mean-square error in a change, were: density 3% high and 9% (31 cases); Young's modulus 9% low and 17% (58 cases, and 2 with no value). Over amorphous materials of all sorts, they were 1% high and 2% for 50 bond lengths, and 1% high and 13% for 53 coordination numbers. No formation energy or thermal conductivity was compared. Magnetisations were compared almost only for alloys rich in Fe, Co and Ni. The spins start parallel, so a dilute alloy can keep a moment here and really be no ferromagnet, as Co₄₅Y₅₅ did, with 0.12 T. Moduli for which DFT relaxed the atoms under strain, as here, weren't compared with measurements. In those that were, a learned potential proposed how the atoms shift, which relaxes them less fully, and so gives stiffer values. So this record's method is probably further below measured moduli, on average, than that comparison shows.", "properties": {"density": {"bar": "missed, with an error in a change of 9%, against a bar of 5.5% and 80% for predicting no change", "least_change_taken_as_resolved": "10%"}, "Young's modulus": {"bar": "unchecked", "least_change_taken_as_resolved": "22%"}}}, "atoms_in_the_cell": {"La": 6, "Mo": 16, "W": 78}, "density_g_per_cm3": 15.926, "youngs_modulus_gpa": 144.717, "mean_coordination": 12.68, "mean_bond_length_angstrom": 2.933, "formation_energy_ev_per_atom": 0.47, "bulk_modulus_gpa": 209.315, "shear_modulus_gpa": 52.253, "failures": [], "structure_from_the_learned_potential": {"cubic_cell_side_angstrom": 12.06, "positions_angstrom": {"La": [[2.861, 1.953, 2.486], [4.714, 1.681, 11.989], [10.792, 9.562, 1.149], [5.142, 5.144, 0.209], [4.592, 8.178, 11.109], [7.961, 8.215, 0.066]], "Mo": [[12.052, 2.279, 1.453], [0.001, 2.772, 4.108], [6.011, 10.959, 10.844], [6.842, 5.795, 9.641], [1.3, 9.21, 11.02], [1.263, 11.524, 1.442], [10.471, 9.396, 9.991], [2.002, 8.815, 6.065], [4.975, 3.054, 4.38], [0.666, 3.538, 6.823], [6.656, 10.618, 4.284], [10.615, 5.694, 7.351], [10.855, 6.95, 2.816], [2.478, 3.593, 9.5], [7.513, 1.45, 4.844], [1.857, 4.167, 12.029]], "W": [[6.291, 7.429, 4.947], [8.614, 1.462, 7.302], [5.616, 8.099, 2.195], [0.71, 10.127, 8.441], [2.894, 11.228, 7.116], [11.667, 12.057, 3.523], [1.166, 0.983, 8.281], [6.014, 2.467, 6.859], [11.095, 7.108, 11.288], [8.827, 11.147, 11.074], [6.699, 1.11, 9.434], [8.239, 11.066, 8.506], [4.477, 0.603, 5.158], [1.972, 6.448, 10.548], [3.937, 5.747, 8.834], [9.998, 9.021, 7.369], [7.683, 1.015, 0.53], [10.777, 2.845, 8.322], [5.043, 5.54, 3.647], [3.737, 8.49, 3.817], [0.897, 4.646, 2.527], [0.031, 11.615, 10.867], [7.677, 6.058, 2.647], [3.614, 11.011, 0.289], [2.421, 9.063, 1.563], [10.776, 11.931, 8.449], [2.544, 4.401, 4.74], [8.001, 8.641, 3.191], [7.182, 3.44, 2.237], [0.088, 10.902, 5.994], [2.979, 8.462, 8.478], [11.796, 2.349, 10.759], [7.303, 3.346, 11.116], [0.59, 9.202, 3.481], [3.779, 6.753, 6.064], [10.419, 0.409, 0.801], [7.502, 9.229, 6.447], [11.815, 5.282, 4.947], [9.239, 1.507, 10.149], [10.119, 9.53, 4.407], [3.168, 6.163, 1.891], [3.374, 3.291, 6.971], [5.287, 3.457, 9.281], [7.426, 4.477, 4.895], [11.72, 7.818, 5.78], [2.322, 11.054, 4.272], [1.683, 6.847, 4.039], [9.777, 3.666, 5.783], [0.121, 4.93, 9.564], [8.729, 11.424, 2.79], [7.527, 8.688, 9.222], [8.728, 5.448, 0.341], [1.848, 1.316, 5.569], [9.291, 6.764, 4.969], [4.66, 9.659, 5.953], [4.053, 1.085, 8.482], [9.233, 11.48, 5.795], [2.049, 1.306, 11.031], [9.984, 4.465, 2.946], [6.354, 11.887, 6.767], [6.165, 1.018, 2.767], [6.512, 10.661, 1.275], [7.99, 3.838, 8.241], [9.389, 1.907, 3.152], [9.68, 4.374, 10.265], [5.566, 7.647, 7.821], [9.563, 2.927, 0.582], [2.962, 11.06, 9.894], [11.439, 4.838, 0.367], [9.394, 6.807, 9.415], [7.972, 6.472, 7.154], [11.147, 1.304, 6.014], [5.653, 5.046, 6.814], [0.909, 7.035, 1.035], [0.095, 7.61, 8.728], [4.417, 10.918, 2.785], [1.601, 5.983, 7.288], [5.331, 10.254, 8.519]]}}, "structure_relaxed_by_dft": {"cubic_cell_side_angstrom": 12.032, "positions_angstrom": {"La": [[2.853, 1.974, 2.517], [4.782, 1.839, 0.025], [10.7, 9.503, 1.14], [5.218, 5.253, 0.19], [4.512, 8.168, 11.124], [7.982, 8.177, 0.002]], "Mo": [[12.029, 2.298, 1.448], [11.956, 2.774, 4.101], [5.978, 10.991, 10.889], [6.738, 5.827, 9.5], [1.298, 9.213, 11.003], [1.174, 11.513, 1.232], [10.5, 9.385, 9.936], [1.984, 8.911, 6.047], [5.001, 3.029, 4.348], [0.719, 3.472, 6.794], [6.714, 10.593, 4.341], [10.61, 5.698, 7.343], [10.925, 6.91, 2.78], [2.511, 3.623, 9.475], [7.536, 1.424, 4.884], [1.868, 4.177, 11.973]], "W": [[6.309, 7.438, 4.935], [8.585, 1.406, 7.326], [5.631, 8.01, 2.269], [0.797, 10.175, 8.438], [2.915, 11.416, 7.096], [11.613, 0.027, 3.504], [1.149, 1.023, 8.315], [5.977, 2.445, 6.835], [11.16, 7.111, 11.23], [8.921, 11.117, 11.092], [6.7, 1.136, 9.457], [8.18, 11.001, 8.543], [4.518, 0.581, 5.083], [1.94, 6.46, 10.421], [3.875, 5.751, 8.701], [9.974, 8.888, 7.368], [7.681, 0.979, 0.54], [10.746, 2.849, 8.305], [5.104, 5.534, 3.616], [3.689, 8.503, 3.843], [0.943, 4.607, 2.484], [0.046, 11.635, 10.86], [7.717, 6.051, 2.635], [3.69, 11.097, 0.448], [2.487, 9.092, 1.513], [10.762, 11.893, 8.47], [2.616, 4.461, 4.84], [8.017, 8.63, 3.197], [7.168, 3.425, 2.247], [0.088, 10.866, 5.984], [2.987, 8.548, 8.435], [11.783, 2.361, 10.698], [7.283, 3.365, 11.087], [0.635, 9.221, 3.403], [3.778, 6.853, 6.01], [10.373, 0.416, 0.779], [7.46, 9.231, 6.546], [11.824, 5.242, 4.928], [9.219, 1.508, 10.154], [10.193, 9.547, 4.372], [3.17, 6.132, 1.958], [3.339, 2.882, 6.945], [5.266, 3.515, 9.229], [7.403, 4.502, 4.891], [11.708, 7.783, 5.716], [2.289, 11.054, 4.211], [1.695, 6.845, 4.012], [9.718, 3.669, 5.83], [0.079, 4.932, 9.54], [8.788, 11.437, 2.867], [7.453, 8.652, 9.231], [8.721, 5.41, 0.332], [1.683, 1.264, 5.485], [9.306, 6.744, 4.933], [4.648, 9.734, 5.932], [4.116, 1.05, 8.771], [9.184, 11.347, 5.853], [2.073, 1.425, 11.109], [9.929, 4.511, 2.962], [6.303, 11.867, 6.828], [6.231, 0.928, 2.78], [6.577, 10.545, 1.296], [7.923, 3.775, 8.159], [9.342, 1.965, 3.128], [9.586, 4.387, 10.201], [5.54, 7.657, 7.77], [9.542, 2.911, 0.571], [2.913, 11.088, 10.015], [11.396, 4.813, 0.356], [9.419, 6.823, 9.36], [7.935, 6.437, 7.115], [11.034, 1.256, 6.022], [5.48, 4.977, 6.675], [0.985, 7.028, 1.025], [0.158, 7.643, 8.646], [4.534, 10.839, 2.885], [1.575, 6.014, 7.14], [5.24, 10.239, 8.567]]}}, "run_times": ["tight r²SCAN relaxation in our DFT code, 6 runs (100 atoms): 34 to 94 s each on 16 vCPUs (AMD EPYC, Intel Xeon).", "r²SCAN relaxations in our DFT code at a strain of each sign, 23 runs (100 atoms): 65 to 329 s each on 16 vCPUs (AMD EPYC, Intel Xeon)."]}